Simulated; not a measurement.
{"material": "amorphous HfAl₂O₅", "defect": "Ta in place of Hf", "method": "These results are calculated by density functional theory, in the hybrid HSE06 unless a key names another functional. The film is modelled by 6 periodic cells, with no surface, which were chosen from 8 for a low energy and a wide gap. First the learned potential PET-MAD-S 1.6 quenched them from the melt at about 70 K/ps, with springs to keep hot anions from pairing. r²SCAN then aged each by keeping whichever of over 100 local disturbances lowered it, and r²SCAN+rVV10 relaxed it to zero stress. Plain r²SCAN then relaxed its atoms once more. Each site is a random Hf atom of a cell. The film only relaxes about the defect, and isn't melted or annealed with it, so an impurity that was there during growth may be bonded otherwise. Our plane-wave PAW DFT code relaxed each charge at fixed volume and spin, first in r²SCAN (500 eV) from distorted starts and from the neighbouring charges' structures, and then in HSE06 (450 eV) from the best of those, at the k-point (¼, ¼, ¼), with Γ too for the band edges. Spin–orbit coupling and zero-point motion are left out. Charged cells have Kumagai and Oba's correction, and vertical levels that of Gake et al., both in our own code, with the film's dielectric constants from perturbation theory in r²SCAN, at Γ in one to three of its cells.", "known_error": "In our tests, mostly on vacancies, H and main-group guests in oxides and nitrides, a site's thermodynamic level in HSE06 moved by 0.05 eV in VASP at the same structures (root mean square), by 0.2 in a cell four times as large, and by 0.2 with 60% more starts, which moved a mean of six sites by 0.1. Most hardly moved, and a few by 1 eV or more. Those starts moved HSE06's vertical levels by 0.4 eV, and formation energies in both HSE06 and r²SCAN by 0.2, apart from two sites in Si₃N₄. Where we compared them, HSE06's gaps of such cells lay from about 1.5 eV under measured ones (SiO₂ and AlN) to about 1 over (Nb₂O₅), so whether a level near an edge is in a real film's gap isn't settled.", "check_against_measurements": "In HSE06, eleven vertical levels in amorphous oxides were 0.9 eV from measured absorption, photoemission and detrapping energies (root mean square), which misses our bar of 0.6, though an absorption also has the attraction that these leave out. The error in a change was 1.2 eV, against 2.1 for predicting none. HSE06's thermodynamic levels in two silicate glasses failed against redox potentials in melts: under 80% of pairs were in order, and changes were worse than predicting none. A melt compensates each charge and these cells don't, and the errors follow the defect's charge, by about 1 eV for each unit.", "definitions": "A level is the Fermi level at which two relaxed charges are equal in energy, whatever barrier lies between them. A vertical level keeps the atoms of its first charge, and has no attraction between electron and hole. Each method's edges are its own highest filled and lowest empty levels of the same cell with nothing added. They can be tail states, and they and the film's own traps can lie on the miscoordinated atoms that a fast quench leaves. U is the level at which a charge gains an electron less that at which it loses one. It is given only at sites where every carrier is on or beside the defect, and the spin on the Ta changes in both steps with no bond between anions made or broken, so its mean needn't be the difference of the mean levels. A carrier counts as spread if under about half of it lies in a sphere of 15 atoms' volume. So small a cell can't hold a shallow, hydrogen-like state. A state with no unpaired electron is spin-restricted. Each method has its own state of each charge, which is the lowest that it found, except that one with a spread carrier has to be 0.7 eV lower to count, and one with a carrier trapped elsewhere 0.5 eV. Charges that weren't tried can be lower, as the film itself can trap further carriers. A bond is any contact within 0.45 Å of the covalent radii's sum that no third atom bridges at over 80°. Formation energies have the Fermi level at the method's own valence edge, and exchange atoms with bcc Ta and hcp Hf. They leave out what the glass itself gained, where undoing the defect shows a gain. If the Ta held all the change, its formal valence would be the charge plus 4. An atom's spin or share is that in its Voronoi cell.", "charges_tried": ["+1", "0", "−1"], "site": "3 of 6", "place_angstrom": [7.59, 8.49, 7.12], "bonds_of_the_Hf_that_was_there_in_r2scan": "O at 1.99, O at 2.04, O at 2.09, O at 2.12, O at 2.19, O at 2.29, O at 2.44, O at 2.72 Å", "the_host_cells_atoms_by_number_of_bonds_in_r2scan": {"Al": {"4": 9, "5": 15, "6": 4}, "Hf": {"6": 4, "7": 8, "8": 2}, "O": {"2": 1, "3": 47, "4": 22}}, "structure_before_relaxing_made_from_the_r2scan_host": {"lattice_angstrom": [[10.481, 0.263, -0.038], [0.264, 10.59, -0.136], [-0.039, -0.135, 10.837]], "positions_angstrom": {"Al1": [2.54, 3.18, 4.39], "Al2": [7.61, 3.88, 3.61], "Al3": [4.09, 4.8, 6.17], "Al4": [2.14, 8.14, 10.09], "Al5": [4.67, 5.15, 3.28], "Al6": [9.76, 1.92, 10.57], "Al7": [1.59, 0.49, 8.94], "Al8": [3.72, 10.26, 3.5], "Al9": [9.7, 6.68, 6.04], "Al10": [6.31, 9.16, 2.06], "Al11": [3.95, 3.42, 10.56], "Al12": [9.69, 4.06, 1.84], "Al13": [10.24, 7.91, 8.89], "Al14": [7.59, 6.3, 1.47], "Al15": [4.96, 1.39, 8.42], "Al16": [0.6, 8.87, 3.81], "Al17": [2.54, 2.82, 7.79], "Al18": [7.03, 5.8, 5.54], "Al19": [2.71, 5.88, 8.88], "Al20": [3.35, 7.82, 2.44], "Al21": [9.65, 8.5, 0.91], "Al22": [8.26, 8.24, 3.76], "Al23": [1.1, 8.61, 6.72], "Al24": [0.82, 0.79, 4.53], "Al25": [1.73, 5.48, 1.15], "Al26": [1.81, 6.0, 4.28], "Al27": [3.59, 10.35, 6.35], "Al28": [10.05, 3.88, 5.13], "Hf29": [4.67, 6.72, 10.85], "Hf30": [1.92, 1.95, 1.38], "Hf31": [9.55, 1.03, 7.12], "Hf32": [7.17, 3.52, 10.49], "Hf33": [4.58, 7.74, 7.24], "Hf34": [7.5, 0.05, 9.79], "Hf35": [8.48, 0.85, 2.29], "Hf36": [7.74, 6.49, 9.3], "Hf37": [5.11, 1.92, 2.23], "Hf38": [4.42, 10.18, 0.06], "Hf39": [10.28, 4.29, 8.42], "Hf40": [7.05, 3.12, 7.06], "Hf41": [6.4, 0.3, 5.38], "O42": [5.92, 7.19, 5.9], "O43": [7.96, 4.56, 1.71], "O44": [9.86, 8.2, 7.03], "O45": [2.31, 8.97, 3.36], "O46": [3.54, 5.99, 7.27], "O47": [9.78, 6.16, 9.02], "O48": [5.51, 3.45, 0.78], "O49": [1.46, 7.47, 8.39], "O50": [1.8, 4.37, 8.51], "O51": [10.19, 2.38, 1.48], "O52": [0.83, 7.2, 5.14], "O53": [5.82, 8.59, 0.39], "O54": [3.98, 3.45, 3.28], "O55": [5.61, 10.54, 9.31], "O56": [8.08, 6.46, 7.06], "O57": [5.83, 0.27, 1.38], "O58": [9.23, 0.88, 9.25], "O59": [10.29, 5.06, 6.48], "O60": [0.83, 10.07, 7.77], "O61": [8.57, 6.69, 4.64], "O62": [2.51, 3.87, 0.84], "O63": [0.13, 5.12, 1.5], "O64": [9.0, 2.91, 7.6], "O65": [8.76, 10.03, 0.68], "O66": [7.3, 4.57, 8.74], "O67": [1.02, 1.2, 10.51], "O68": [7.99, 1.82, 0.42], "O69": [9.35, 3.62, 10.21], "O70": [10.23, 0.31, 3.19], "O71": [5.78, 4.56, 6.37], "O72": [2.15, 6.3, 10.61], "O73": [7.14, 7.6, 2.54], "O74": [0.38, 8.28, 10.57], "O75": [5.58, 1.7, 6.75], "O76": [7.02, 2.29, 3.01], "O77": [7.91, 10.47, 7.52], "O78": [7.94, 1.5, 5.73], "O79": [4.77, 8.89, 3.0], "O80": [2.9, 8.75, 6.54], "O81": [3.98, 2.82, 8.86], "O82": [4.47, 6.33, 1.99], "O83": [0.94, 2.09, 8.15], "O84": [2.09, 6.49, 2.61], "O85": [7.81, 9.14, 5.25], "O86": [3.59, 5.64, 4.64], "O87": [0.47, 9.8, 5.34], "O88": [3.74, 1.65, 11.16], "O89": [6.23, 7.64, 8.49], "O90": [0.09, 1.95, 5.62], "O91": [8.02, 4.15, 5.43], "O92": [2.73, 9.84, 9.73], "O93": [4.16, 5.06, 9.86], "O94": [9.83, 8.37, 2.75], "O95": [8.5, 8.55, 9.11], "O96": [3.12, 0.86, 7.83], "O97": [5.28, 9.72, 6.41], "O98": [4.96, 0.77, 4.01], "O99": [6.61, 2.11, 9.07], "O100": [3.21, 0.46, 2.07], "O101": [6.57, 5.88, 0.04], "O102": [3.09, 3.32, 6.12], "O103": [1.64, 2.03, 3.42], "O104": [3.3, 8.44, 0.77], "O105": [1.22, 4.37, 4.44], "O106": [2.6, 0.41, 5.05], "O107": [7.59, 10.04, 3.11], "O108": [8.67, 7.14, 0.4], "O109": [3.78, 7.56, 9.22], "O110": [6.33, 5.11, 3.8], "O111": [9.38, 3.67, 3.52], "Ta112": [7.59, 8.49, 7.12]}}, "gap_in_hse06_ev": 5.73, "gap_in_r2scan_ev": 4.53, "levels": [{"charges": "+1/0", "above_valence_edge_in_hse06_ev": 4.3, "below_conduction_edge_in_hse06_ev": 1.43, "above_valence_edge_in_r2scan_ev": 3.47}, {"charges": "0/−1", "above_valence_edge_in_hse06_ev": 4.88, "below_conduction_edge_in_hse06_ev": 0.85, "above_valence_edge_in_r2scan_ev": 3.99}], "vertical_levels": [{"from_charge": "+1", "to_charge": "0", "above_valence_edge_in_hse06_ev": 5.55, "below_conduction_edge_in_hse06_ev": 0.18}, {"from_charge": "0", "to_charge": "+1", "above_valence_edge_in_hse06_ev": 3.04, "below_conduction_edge_in_hse06_ev": 2.69}, {"from_charge": "−1", "to_charge": "0", "above_valence_edge_in_hse06_ev": 3.8, "below_conduction_edge_in_hse06_ev": 1.93}], "u_by_charge_in_hse06_ev": {"0": 0.58}, "states_in_hse06": [{"charge": "+1", "unpaired_electrons": 0, "lowest_of_the_charges_tried_at_fermi_levels": "below 4.30 eV", "formation_energy_in_r2scan_ev": -0.47, "correction_included_in_hse06_ev": 0.04, "bonds_of_the_added_Ta": "O at 1.89, O at 1.92, O at 2.02, O at 2.03, O at 2.16, O at 2.17, O at 2.22 Å", "unpaired_electrons_tried_in_either_method": [0], "starts": {"HSE06": 1, "r²SCAN": 6}, "largest_force_ev_per_angstrom": 0.014, "relaxed_positions_of_atoms_that_moved_over_0.15_angstrom": {"Hf31": [9.73, 1.16, 7.06], "O42": [6.08, 7.28, 5.97], "O58": [9.12, 0.84, 9.14], "O77": [7.5, 10.2, 7.59], "O78": [7.97, 1.4, 5.95], "O97": [5.15, 9.73, 6.3]}}, {"charge": "0", "unpaired_electrons": 1, "carriers": "on or beside the defect", "lowest_of_the_charges_tried_at_fermi_levels": "above 4.30 eV and below 4.88 eV", "formation_energy_in_r2scan_ev": 3.0, "bonds_of_the_added_Ta": "O at 1.99, O at 2.02, O at 2.06, O at 2.08, O at 2.17, O at 2.21, O at 2.36 Å", "atoms_with_most_spin": [{"atom": "Ta112", "spin": 0.64}], "unpaired_electrons_tried_in_either_method": [1], "starts": {"HSE06": 1, "r²SCAN": 9}, "largest_force_ev_per_angstrom": 0.028}, {"charge": "−1", "unpaired_electrons": 0, "carriers": "on or beside the defect", "lowest_of_the_charges_tried_at_fermi_levels": "above 4.88 eV", "formation_energy_in_r2scan_ev": 6.99, "correction_included_in_hse06_ev": 0.22, "bonds_of_the_added_Ta": "O at 1.94, O at 2.02, O at 2.05, O at 2.10, O at 2.14, O at 2.15 Å", "other_minima": [{"uncorrected_energy_over_this_in_hse06_ev": 0.1, "unpaired_electrons": 2}], "unpaired_electrons_tried_in_either_method": [0, 2], "starts": {"HSE06": 2, "r²SCAN": 10}, "largest_force_ev_per_angstrom": 0.02, "relaxed_positions_of_atoms_that_moved_over_0.15_angstrom": {"Hf36": [7.79, 6.49, 9.12], "O42": [5.64, 6.96, 5.76], "O56": [7.96, 6.41, 6.93], "O85": [7.81, 8.97, 5.35], "O89": [6.25, 7.8, 8.36], "O95": [8.62, 8.77, 9.23], "Ta112": [7.74, 8.51, 7.34]}}]}